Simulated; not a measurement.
{"formula": "RbZnP3O9", "space_group": "R32", "property": "spin–orbit splittings at the band edges", "method": {"name": "r²SCAN with spin–orbit coupling", "program": "dft", "known_error": "In our tests on 11 semiconductors with no atom heavier than tellurium, r²SCAN's split-off energies were typically 5% under the measured ones (in Carrier and Wei, arXiv:cond-mat/0403409), while its gaps are usually too narrow, and its spin splittings have had only one test against measurement (Sakano et al., arXiv:1205.3005)."}, "notes": ["The bands, and so the gap, were made self-consistent with spin–orbit coupling, with no atom moved.", "Coordinates of k are in the reciprocal axes of the conventional cell.", "The remaining notes are on the crystal's structure and ground state.", "The gap in r²SCAN is typically 20 to 30% too narrow, by our tests."], "values": {"r²SCAN_gap_without_the_coupling_eV": 5.65, "r²SCAN_gap_with_the_coupling_eV": 5.64, "valence_top_at": "zone-boundary point k = (0.5, 0.5, 0)", "conduction_bottom_at": "Γ", "valence_spin_splitting_meV": 0, "valence_spin_splitting_coefficient_α_eV_Å": "under 0.05", "conduction_spin_splitting_meV": 0, "conduction_spin_splitting_coefficient_α_eV_Å": "under 0.05"}, "structure": {"cell": {"a": 10.273, "c": 7.351}, "sites": [["Rb", "3a", 0, 0, 0], ["Zn", "3b", 0, 0, 0.5], ["P", "9d", 0.4298, 0, 0], ["O", "9e", 0.3422, 0, 0.5], ["O", "18f", 0.0921, 0.9033, 0.3342]], "relaxed_in": "r²SCAN", "starting_structure": "a calculated one from the Materials Cloud three-dimensional crystals database, as copied in the data set Massive Atomic Diversity"}, "ground_state": {"method": "r²SCAN", "program": "dft", "energy_above_hull_meV_per_atom": 8, "magnetic_order": "none"}, "notes_on_the_results": {"notes": ["Without the coupling, neither edge is a threefold level that lies clear of the other bands, so no split-off energy is given.", "Spins at the valence edge: the band's two branches lie within 1 meV of each other. Near the zone-boundary point k = (0.5, 0.5, 0) they have no splitting that is linear in k, or one with a coefficient under 0.05 eV Å. The fit gives about 0.022, which is too small to be resolved here.", "Spins at the conduction edge: the band's two branches lie within 1 meV of each other. Near Γ they have no splitting that is linear in k, or one with a coefficient under 0.05 eV Å.", "The remaining notes are on the crystal's structure and ground state.", "The crystal lies 8 meV per atom above another structure of this formula, one from OQMD in space group R3."]}, "run_times": {"this_property": ["r²SCAN+SOC single point with band energies (14 atoms, 54 k-points, with a search for the band edges over many further k-points): 30 s on 16 vCPUs (AMD EPYC)."]}}